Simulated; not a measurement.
{"formula": "VPd6Ga", "space_group": "P4/mmm", "property": "orbital make-up of the electronic states", "method": {"name": "r²SCAN, with Löwdin's projections of the states", "program": "our DFT code", "known_error": "In our tests on 61 crystals, our DFT code and VASP agreed within 0.05 eV on a centre and 1 point on a share nine times in ten, but another choice of orbitals often changes a share by 10 to 60% of itself, and typically moves a centre by 0.1 eV, or by 0.3 for an early metal's d and 0.7 for a metal's p."}, "notes": ["Our DFT code projects the states on free atoms' orbitals, made orthogonal by Löwdin's method, and our own script averages over energy, so counts and shares are approximate.", "A shell's centre is the mean energy of the middle 80% of its filled states, over all its element's atoms, and its marks are the means around their 10% and 90% points. Its count includes its share of the bonds, so a formally empty shell has one too.", "Energies are from the Fermi level, and states are counted down to −12 eV, or −17 for V 3d, Ga 4s and Ga 4p. A shell may have gaps between its marks, so its centre is a mean and needn't be a level. Weight in a distant band can pull a mark far out, and the centre too.", "Densities of states are of both spins, and are converged to about 5%, except beside narrow peaks and in dips. Those at the Fermi level are averaged over about 0.1 eV, so beside a steep edge they take in its tail.", "The rest of the states lies in shells that aren't named, such as most elements' outer s, or in no orbital, as between the atoms. Most metals' empty p shells aren't projected on, so their neighbours' counts and shares take in part of that weight.", "The remaining notes are on the crystal's structure and ground state.", "r²SCAN can give a metal moments that are too large, or that the real one lacks, and can choose the wrong order."], "values": {"filled_shells": {"V 3d": {"electrons_per_atom": 3.6, "centre_eV": -1.99, "lower_mark_eV": -4.7, "upper_mark_eV": -0.2}, "Pd 4d": {"electrons_per_atom": 9.3, "centre_eV": -2.95, "lower_mark_eV": -4.9, "upper_mark_eV": -0.9}, "Ga 4s": {"electrons_per_atom": 1.3, "centre_eV": -6.38, "lower_mark_eV": -8.5, "upper_mark_eV": -0.9}, "Ga 4p": {"electrons_per_atom": 1.9, "centre_eV": -4.0, "lower_mark_eV": -5.8, "upper_mark_eV": -1.4}}, "states_at_the_fermi_level_per_eV_per_atom": 0.6, "mean_states_per_eV_per_atom_in_ranges_from_the_fermi_level": {"−1.5 to 0 eV": 1.09, "−0.3 to 0 eV": 0.92, "0 to 0.3 eV": 0.35, "0 to 1.5 eV": 0.52}, "shares_at_the_fermi_level_percent": {"Pd 4d": 67, "V 3d": 22, "Ga 4p": 2, "Ga 4s": 1, "the rest": 8}, "states_at_the_fermi_level_per_eV_per_atom_of_its_element": {"V 3d": 1.06, "Pd 4d": 0.53, "Ga 4s": 0.036, "Ga 4p": 0.097}}, "structure": {"cell": {"a": 3.878, "c": 7.761}, "sites": [["V", "1a", 0, 0, 0], ["Pd", "1c", 0.5, 0.5, 0], ["Pd", "1d", 0.5, 0.5, 0.5], ["Pd", "4i", 0, 0.5, 0.2474], ["Ga", "1b", 0, 0, 0.5]], "relaxed_in": "r²SCAN", "starting_structure": "a calculated one from the Alexandria database"}, "ground_state": {"method": "r²SCAN", "program": "our DFT code", "energy_above_hull_meV_per_atom": 1, "magnetic_order": "antiferromagnetic"}, "notes_on_the_results": {"notes": ["Within 1.5 eV of the Fermi level the density of states, per eV and atom and averaged over about 0.1 eV, is highest (1.54) at the lower end of that range. Within 1.5 eV of the Fermi level it is lowest (0.29) at +0.20 eV."]}, "run_times": {"this_property": ["Our DFT code, r²SCAN single point with density of states (16 atoms, 7×7×7 k-mesh, 13×13×13 k-mesh for the density of states, spin-polarised): 61 s on 16 vCPUs (AMD EPYC)."]}}